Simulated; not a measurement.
{"formula": "CaAlB3O7", "space_group": "Cmme", "property": "surface energy and band edges", "of": {"face": "(2 0 1)", "terminations": ["O, with 2 B at 0.38 Å, half a plane of Ca at 0.50 Å, 2 O at 0.78 Å and 2 O at 1.31 Å beneath it as cut", "O, with 2 B at 0.38 Å, half a plane of Ca at 0.50 Å, 2 O at 0.78 Å and 2 O at 1.31 Å beneath it as cut"]}, "method": {"name": "r²SCAN on a slab, with HSE06 for the band edges that are marked so", "program": "dft", "known_error": "In our tests on ten faces, ionisation energies were on average 0.4 eV off in HSE06 and 0.8 in r²SCAN, and up to 1.1 and 1.7 too low (MgO), and seven faces' affinities 0.3 and 0.4 eV off on average, and up to 0.9 and 1.2; the surface energy is untested."}, "notes": ["The band edges are the crystal's own, and leave out the face's states in the gap, which either side may hold.", "The cut isn't flat, but goes round some atoms.", "The cut breaks 17.3 Ca–O (2.45 to 2.62 Å), 5.8 Al–O (1.95 Å) and 5.8 B–O (1.55 Å) bonds per nm², for the two new faces together.", "The slab's two sides end in the same planes, but their atoms may lie differently, so its energy and stress are their means, and any pair of numbers has one for each.", "The slab is bare and stoichiometric. A learned potential (PET-OMat) chose its cut and starting positions, from which r²SCAN relaxed it, with its middle held. A reconstruction may have been missed.", "The remaining notes are on the crystal's structure and ground state.", "The gap in r²SCAN is typically 20 to 30% too narrow, by our tests."], "caution": "Some of these results are doubtful; see the notes after them.", "structure": {"cell": {"a": 7.958, "b": 11.718, "c": 4.368}, "sites": [["Ca", "4e", 0.25, 0.25, 0], ["Al", "4c", 0, 0, 0], ["B", "4b", 0.25, 0, 0.5], ["B", "8m", 0, 0.1367, 0.4578], ["O", "4g", 0, 0.25, 0.329], ["O", "8m", 0, 0.1313, 0.7762], ["O", "16o", 0.1465, 0.073, 0.3]], "relaxed_in": "r²SCAN", "starting_structure": "a measured one from the Crystallography Open Database", "slab": {"atoms": 144, "thickness_A": 17.6, "surface_cell": {"a": 8.32, "b": 8.32, "gamma": 89.5}}}, "values": {"mean_surface_energy_J_per_m2": 1.04, "ionisation_energy_eV": [6.7, 6.3], "electron_affinity_eV": [0.77, 0.36], "ionisation_energy_hse06_eV": [7.5, 7.09], "electron_affinity_hse06_eV": [0.24, -0.17], "filled_surface_states_above_valence_top_eV": 0.29, "empty_surface_states_below_conduction_bottom_eV": 0.8, "mean_tensile_surface_stress_averaged_over_directions_N_per_m": 1.3, "outer_atoms_move_out_from_slab_middle_A": [{"O": -0.09}, {"O": -0.07}]}, "ground_state": {"method": "r²SCAN", "program": "dft", "energy_above_hull_meV_per_atom": 0, "magnetic_order": "none"}, "notes_on_the_results": {"notes": ["The lowest of the face's empty states lies only 1.16 eV under the lower of the two vacuum levels. If it's on that side, it may reach well outside the face."]}, "run_times": {"this_property": ["The learned potential PET-OMat, first guess at the structure, which DFT may not use (24 atoms): 14 s on 4 vCPUs (AMD EPYC).", "The learned potential PET-OMat, screening and relaxations of candidate slabs, 3 runs (at most 128 atoms): from 2.0 min (1 face) to 13 min (13 faces) on 16 vCPUs (AMD EPYC), summing to 20 min.", "r²SCAN single point, 9 runs (cell with vacuum): from 14 s (96 atoms, 4 k-points) to 68 s (144 atoms, 9 k-points) on 16 vCPUs (AMD EPYC), summing to 5.5 min.", "r²SCAN single point, 5 runs: from 11 s (24 atoms, 81 k-points) to 34 s (48 atoms, 15 k-points, cell with vacuum) on 4 vCPUs (AMD EPYC), summing to 1.7 min.", "r²SCAN relaxation in a fixed cell, 6 runs (cell with vacuum): from 18 s (48 atoms, 12 k-points, 5 steps) to 80 s (144 atoms, 6 k-points, 6 steps) on 16 vCPUs (AMD EPYC), summing to 3.9 min.", "r²SCAN single point with band energies, 3 runs (cell with vacuum): from 62 s (72 atoms, 15 k-points, bands at 26 k-points) to 3.8 min (144 atoms, 9 k-points, bands at 16 k-points) on 16 vCPUs (AMD EPYC), summing to 7.4 min.", "r²SCAN single point with band energies (24 atoms, 45 k-points, bands at 1 k-point): 7 s on 4 vCPUs (AMD EPYC).", "HSE06 single point with band energies (24 atoms, 45 k-points, bands at 2 k-points): 27 s on 16 vCPUs (AMD EPYC).", "HSE06 single point, 3 runs (cell with vacuum): from 4.2 min (48 atoms, 6 k-points) to 57 min (96 atoms, 4 k-points) on 16 vCPUs (AMD EPYC), summing to 76 min.", "Together these used 30 vCPU-hours.", "These runs were for 3 cuts of its faces together."]}}